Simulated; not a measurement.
{"material": "P6₃/mmc NbSe₂(0001) on Fm-3m GdSb(100)", "family": "joints between two conductors", "design": {"substrate": "GdSb", "film": "NbSe2", "fit": 1}, "method": "One abrupt interface between two stoichiometric slabs in vacuum, at 0 K, with the film strained to the substrate. Indices are on the axes of each space group's standard setting. Each crystal was relaxed beforehand in r²SCAN+rVV10 in VASP. The learned potential PET-MAD ranked its faces and endings, and with D3 chose the arrangement, and but for magnetic metals and some other magnets set the film's thinning and inner displacements and each slab's far face, which DFT holds as they are. r²SCAN+rVV10 in our DFT code (PAW, 480 eV, dipole correction) relaxed up to 6 Å on each side of the interface, and the same atoms of each slab alone, for up to three pairs of endings. The values are those of the pair with the highest work of separation less the cost of its two cuts, which is the potential's less what the bare slabs gain in DFT.", "check_against_measurements": {"summary": "The works were compared with published values for 30 pairs. The 6 pairs of solid elements, whose values rest on estimated surface energies, were 0.27 J/m² off (root mean square), but the 24 of a metal on a carbide, nitride or boride, mostly measured as liquid drops and then raised by 28% (the median by which the solid metals' calculated surface energies exceed their liquids' measured surface tensions), were 1.3 J/m² too high on average, and their differences hardly beat predicting none (1.15 against 1.26 J/m²). The work functions of 41 faces, nearly all of elements, were 0.31 eV off, and 0.11 eV too low on average. Works between other compounds, and the distance, are unchecked. About a fifth of the library was added after this comparison: most of its magnets, ordered alloys and semimetals, every crystal of over 24 atoms, and those with Pr, Nd or a noble gas.", "properties": {"work of separation": {"bar": "missed, with an error in a change of 1.18 J/m², against a bar of 0.45 and 1.44 for predicting no change", "least_change_taken_as_resolved": "1.45 J/m²"}, "contact potential": {"bar": "missed, with an error in a change of 0.41 eV, against a bar of 0.30 and 0.82 for predicting no change", "least_change_taken_as_resolved": "0.45 eV"}}}, "known_limit": "Where our DFT code holds a lanthanide's 4f shell in the core, it uses pslibrary's PAW files with an added f projector. That projector was set by agreement with VASP, so a repeat in VASP isn't wholly independent.", "warnings": ["The 4f electrons of Gd are held in the core, as for a trivalent atom, by pslibrary's PAW files with an added f projector that was set by agreement with VASP.", "Nothing tests how far the two crystals would react in time, or whether this interface could be grown. Other faces, endings or oxygen contents can give very different values."], "caution": "Some of these results are doubtful; see the notes after them.", "substrate": {"formula": "GdSb", "space_group": "Fm-3m", "lattice_lengths_A": [6.228, 6.228, 6.228], "face": "(100)", "cells_in_the_ending": 1, "outer_planes_before_relaxing": "GdSb, GdSb at 3.1 Å", "on_the_relaxed_bare_face": "each element's outermost atom lies at a depth of 0.0 Å for Sb and 0.2 Å for Gd", "bare_work_function_eV": 4.11}, "film": {"formula": "NbSe2", "space_group": "P6_3/mmc", "lattice_lengths_A": [3.467, 3.467, 12.687], "face": "(0001)", "cells_in_the_ending": 1, "outer_planes_before_relaxing": "Se, Nb at 1.7 Å", "on_the_relaxed_bare_face": "each element's outermost atom lies at a depth of 0.0 Å for Se and 1.7 Å for Nb", "note": "The lattice lengths are the unstrained crystal's, and the bare levels the strained film's.", "bare_work_function_eV": 5.82}, "fit": "9 cells of NbSe₂(0001) on 5 of GdSb(100), with [1-100] along [001], in 97.0 Å² and 94 atoms; the film is strained by +3.7% and −0.2% in the plane and −1.3% along its normal", "values": {"work_of_separation_J_per_m2": 0.77, "shortest_distance_across_A": 3.01, "contact_potential_eV": 1.72}, "standard_errors": {}, "definitions": {"work_of_separation_J_per_m2": "The energy to part the interface into two relaxed slabs, with the film still strained.", "shortest_distance_across_A": "The shortest distance between an atom of the substrate and one of the film.", "contact_potential_eV": "The film's work function less the substrate's, on the bare faces that join."}, "search": ["the learned potential PET-MAD, with D3's dispersion, relaxed 32 placings, and has a work of separation of 0.91 J/m² for this one", "GdSb ends, before relaxing and in one cell of its face, in GdSb, GdSb at 3.1 Å", "NbSe₂ ends, before relaxing and in one cell of its face, in Se, Nb at 1.7 Å", "the potential has no spin, and was given Y in place of Gd"], "other_endings": [], "bonding": "shortest distance across 3.01 Å (Se–Gd, the film's atom first); contacts within 1.17 times their covalent radii and 0.7 Å of both atoms' shortest: Se–Gd 11.3 per nm² at 3.01–3.51 Å", "structure": {"cell_A": [[4.404, 4.404, 0.0], [-13.212, 8.808, 0.0], [0.0, 0.0, 35.84]], "symbols": "Gd Sb Gd Sb Gd Sb Gd Sb Gd Sb Gd Sb Gd Sb Gd Sb Gd Sb Gd Sb Gd Sb Gd Sb Gd Sb Gd Sb Gd Sb Gd Sb Gd Sb Gd Sb Gd Sb Gd Sb Se Nb Se Se Nb Se Se Nb Se Se Nb Se Se Nb Se Se Nb Se Se Nb Se Se Nb Se Se Nb Se Se Nb Se Se Nb Se Se Nb Se Se Nb Se Se Nb Se Se Nb Se Se Nb Se Se Nb Se Se Nb Se", "substrate_atoms": 40, "positions_from_the_learned_potential_A": [[-6.61, 11.02, 7.33], [-8.81, 8.82, 7.09], [-8.81, 8.81, 10.24], [-6.61, 11.02, 10.32], [-6.61, 11.02, 13.35], [-8.81, 8.81, 13.35], [-8.83, 8.78, 16.56], [-6.64, 10.98, 16.34], [-2.21, 6.61, 7.33], [-4.41, 4.41, 7.09], [-4.4, 4.41, 10.24], [-2.2, 6.61, 10.32], [-2.21, 6.62, 13.35], [-4.4, 4.4, 13.38], [-4.46, 4.35, 16.75], [-2.27, 6.53, 16.34], [-6.61, 6.61, 7.33], [-4.41, 8.82, 7.09], [-4.4, 8.81, 10.24], [-6.61, 6.61, 10.32], [-6.59, 6.6, 13.36], [-4.41, 8.82, 13.39], [-4.44, 8.76, 16.8], [-6.67, 6.54, 16.35], [2.2, 2.21, 7.33], [-0.0, 0.01, 7.09], [0.0, 0.01, 10.24], [2.2, 2.21, 10.32], [2.21, 2.22, 13.36], [0.01, 0.01, 13.4], [0.03, 0.03, 16.96], [2.18, 2.18, 16.37], [-2.21, 2.21, 7.33], [-0.0, 4.41, 7.09], [0.0, 4.41, 10.24], [-2.2, 2.21, 10.32], [-2.19, 2.19, 13.35], [-0.01, 4.41, 13.36], [-0.04, 4.36, 16.59], [-2.25, 2.16, 16.34], [-4.24, 3.21, 28.75], [-1.29, 6.16, 27.11], [-4.24, 3.21, 25.49], [-1.79, 8.08, 22.57], [-1.38, 6.1, 20.94], [-1.77, 8.1, 19.28], [-6.69, 5.65, 28.75], [-3.74, 8.6, 27.11], [-6.69, 5.65, 25.49], [-8.69, 6.11, 22.56], [-3.74, 8.56, 20.95], [-8.72, 6.09, 19.29], [-3.26, 6.63, 28.75], [-4.72, 5.18, 27.11], [-3.26, 6.63, 25.49], [-5.23, 7.11, 22.57], [-4.75, 5.16, 20.95], [-5.2, 7.14, 19.29], [-9.13, 8.1, 28.75], [-6.18, 11.05, 27.11], [-9.13, 8.1, 25.49], [-11.12, 8.54, 22.58], [-6.28, 10.96, 20.95], [-11.12, 8.55, 19.29], [-5.71, 9.08, 28.75], [-7.16, 7.62, 27.11], [-5.71, 9.08, 25.49], [-7.71, 9.5, 22.56], [-7.21, 7.53, 20.94], [-7.75, 9.48, 19.3], [1.63, 1.74, 28.75], [0.18, 0.28, 27.11], [1.63, 1.74, 25.49], [-0.36, 2.2, 22.58], [0.15, 0.26, 20.97], [-0.35, 2.2, 19.28], [-8.16, 11.53, 28.75], [-9.61, 10.07, 27.11], [-8.15, 11.53, 25.49], [3.08, 3.18, 22.59], [-9.68, 10.02, 20.96], [3.11, 3.21, 19.33], [-0.82, 4.19, 28.75], [-2.27, 2.73, 27.11], [-0.81, 4.19, 25.49], [-2.8, 4.62, 22.56], [-2.34, 2.63, 20.95], [-2.82, 4.59, 19.29], [2.61, 5.16, 28.75], [1.16, 3.71, 27.11], [2.61, 5.17, 25.49], [0.6, 5.6, 22.56], [1.12, 3.63, 20.96], [0.57, 5.57, 19.3]], "relaxed_positions_A": [[-6.61, 11.02, 7.33], [-8.81, 8.82, 7.09], [-8.81, 8.81, 10.24], [-6.61, 11.02, 10.32], [-6.63, 11.0, 13.37], [-8.82, 8.8, 13.4], [-8.85, 8.78, 16.63], [-6.65, 10.97, 16.37], [-2.21, 6.61, 7.33], [-4.41, 4.41, 7.09], [-4.4, 4.41, 10.24], [-2.2, 6.61, 10.32], [-2.22, 6.61, 13.37], [-4.41, 4.39, 13.43], [-4.46, 4.37, 16.78], [-2.26, 6.54, 16.38], [-6.61, 6.61, 7.33], [-4.41, 8.82, 7.09], [-4.4, 8.81, 10.24], [-6.61, 6.61, 10.32], [-6.61, 6.59, 13.37], [-4.42, 8.81, 13.43], [-4.44, 8.77, 16.81], [-6.67, 6.57, 16.38], [2.2, 2.21, 7.33], [-0.0, 0.01, 7.09], [0.0, 0.01, 10.24], [2.2, 2.21, 10.32], [2.2, 2.21, 13.36], [0.0, 0.01, 13.44], [0.02, 0.03, 16.94], [2.19, 2.2, 16.38], [-2.21, 2.21, 7.33], [-0.0, 4.41, 7.09], [0.0, 4.41, 10.24], [-2.2, 2.21, 10.32], [-2.22, 2.18, 13.37], [-0.02, 4.39, 13.41], [-0.04, 4.36, 16.65], [-2.26, 2.16, 16.37], [-4.22, 3.21, 28.87], [-1.27, 6.16, 27.23], [-4.22, 3.21, 25.61], [-1.79, 8.09, 22.61], [-1.38, 6.11, 20.99], [-1.77, 8.1, 19.32], [-6.67, 5.66, 28.87], [-3.72, 8.6, 27.23], [-6.67, 5.66, 25.61], [-8.69, 6.11, 22.6], [-3.74, 8.56, 20.98], [-8.71, 6.1, 19.32], [-3.24, 6.63, 28.87], [-4.7, 5.18, 27.23], [-3.24, 6.63, 25.61], [-5.22, 7.12, 22.61], [-4.76, 5.17, 20.98], [-5.21, 7.14, 19.33], [-9.11, 8.1, 28.87], [-6.16, 11.05, 27.23], [-9.11, 8.1, 25.61], [-11.11, 8.55, 22.61], [-6.27, 10.98, 20.99], [-11.1, 8.55, 19.31], [-5.69, 9.08, 28.87], [-7.14, 7.63, 27.23], [-5.69, 9.08, 25.61], [-7.71, 9.51, 22.59], [-7.2, 7.53, 20.99], [-7.74, 9.48, 19.35], [1.65, 1.74, 28.87], [0.2, 0.29, 27.23], [1.65, 1.74, 25.61], [-0.35, 2.2, 22.61], [0.15, 0.26, 20.98], [-0.35, 2.22, 19.3], [-8.13, 11.53, 28.87], [-9.59, 10.07, 27.23], [-8.13, 11.53, 25.61], [3.09, 3.2, 22.62], [-9.68, 10.04, 20.99], [3.11, 3.21, 19.35], [-0.79, 4.19, 28.87], [-2.25, 2.73, 27.23], [-0.79, 4.19, 25.61], [-2.8, 4.62, 22.59], [-2.32, 2.64, 20.98], [-2.81, 4.59, 19.33], [2.63, 5.17, 28.87], [1.18, 3.71, 27.23], [2.63, 5.17, 25.61], [0.6, 5.61, 22.59], [1.13, 3.64, 20.99], [0.57, 5.58, 19.34]], "largest_force_eV_per_A": 0.023}, "notes_on_the_results": {"warnings": ["GdSb has few states at its Fermi level, which its faces, strain or doping can therefore move, and it's calculated without spin–orbit coupling."]}, "run_times": ["structure search with the learned potential PET-MAD and D3 (94 atoms): 97 s on 16 vCPUs (AMD EPYC).", "r²SCAN+rVV10 relaxation of a slab in our DFT code, 2 runs (40 to 94 atoms): 113 to 1,063 s each on 16 vCPUs (AMD EPYC).", "r²SCAN+rVV10 single point of a slab in our DFT code (94 atoms): 1,077 s on 60 vCPUs (Intel Xeon).", "r²SCAN+rVV10 single point of a slab in our DFT code (40 atoms): 369 s on 16 vCPUs (Intel Xeon).", "r²SCAN+rVV10 relaxation of a slab in our DFT code (54 atoms): 138 s on 16 vCPUs (AMD EPYC).", "r²SCAN+rVV10 single point of a slab in our DFT code (54 atoms): 128 s on 16 vCPUs (AMD EPYC)."]}